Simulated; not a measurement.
{"formula": "Ho3Ag4Sn4", "space_group": "Immm", "property": "surface energy and work function", "of": {"face": "(1 0 0)", "termination": "Ho3Ag4Sn4, with Ho3Ag4Sn4 at 2.27 Å beneath it as cut"}, "method": {"name": "r²SCAN on a slab", "program": "our DFT code", "known_error": "In our r²SCAN tests, work functions were 0.2 eV too low on average and up to 0.7 (37 faces of 16 crystals), and five elements' mean surface energies within 21% of measurement; compounds' are untested."}, "notes": ["The surface stress is rough: in our test on one face of a metal, it went from 0.8 to 1.9 N/m with the mesh and the thickness.", "The cut breaks 14.4 Ho–Sn (3.18 to 3.32 Å), 7.2 Ag–Sn (2.77 Å) and 7.2 Ho–Ag (3.23 Å) bonds per nm², for the two new faces together.", "The slab is bare and stoichiometric. A learned potential (PET-OMat) chose its cut and starting positions, from which r²SCAN relaxed it. A reconstruction may have been missed, and no other thickness was tried.", "The values leave out spin–orbit coupling.", "The remaining notes are on the crystal's structure and ground state.", "Ho is calculated as trivalent, with its 4f electrons held in the core, so their moment and levels are left out. Its PAW file is pslibrary's, regenerated with an added f projector that was set by agreement with VASP.", "r²SCAN puts grey tin, the reference for Sn, about 0.1 eV per atom too far below white tin, the metal (against the real difference in Mehl et al., arXiv:2010.07168). So a metal's formation energy can be about 0.1 eV too high for each Sn atom, as our fit to measured intermetallics also finds, with a wide scatter. That changes its energy above the hull only where elemental Sn is a competing phase.", "The ground state's values with spin–orbit coupling are our DFT code's without it, plus the changes that VASP finds in r²SCAN, since our DFT code can't add it with our PAW files that hold 4f electrons in the core."], "values": {"surface_energy_J_per_m2": 1.21, "work_function_eV": 4.23, "tensile_surface_stress_averaged_over_directions_N_per_m": 1.2, "outer_atoms_move_out_from_slab_middle_A": {"Ag": -0.06, "Ho": -0.23, "Sn": {"least": -0.07, "greatest": 0.43}}}, "structure": {"cell": {"a": 4.536, "b": 7.322, "c": 15.165}, "sites": [["Ho", "2a", 0, 0, 0], ["Ho", "4j", 0.5, 0, 0.3715], ["Ag", "8l", 0, 0.3013, 0.3281], ["Sn", "4h", 0, 0.1958, 0.5], ["Sn", "4i", 0, 0, 0.2142]], "relaxed_in": "r²SCAN", "starting_structure": "a calculated one from the Materials Project", "slab": {"atoms": 55, "thickness_A": 11.3, "surface_cell": {"a": 7.32, "b": 15.16, "gamma": 90.0}}}, "ground_state": {"method": "r²SCAN", "program": "our DFT code", "energy_above_hull_meV_per_atom": 17, "magnetic_order_without_4f_moments": "none"}, "run_times": {"this_property": ["The learned potential PET-OMat, first guess at the structure, which DFT may not use (11 atoms): 14 s on 4 vCPUs (AMD EPYC).", "The learned potential PET-OMat, screening and relaxations of candidate slabs, 3 runs (at most 112 atoms): from 56 s (1 face) to 6.6 min (13 faces) on 16 vCPUs (AMD EPYC), summing to 9.3 min.", "Our DFT code, r²SCAN relaxation in a fixed cell, 4 runs (cell with vacuum): from 46 s (22 atoms, 40 k-points, 7 steps) to 2.2 min (44 atoms, 20 k-points, 8 steps) on 16 vCPUs (AMD EPYC), summing to 6.1 min.", "Our DFT code, r²SCAN single point, 8 runs: from 48 s (11 atoms, 864 k-points) to 95 s (44 atoms, 35 k-points, cell with vacuum) on 16 vCPUs (AMD EPYC), summing to 9.1 min.", "Together these used 6.5 vCPU-hours.", "These runs were for 4 cuts of its faces together."]}}